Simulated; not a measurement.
{"formula": "RhPdPt4", "space_group": "Fddd", "property": "magnetocrystalline anisotropy and orbital moments", "method": {"name": "r²SCAN with spin–orbit coupling, in the projected form, by second variation, summed by tetrahedra, without the spins' canting", "program": "dft", "known_error": "On 20 ferromagnetic metals in our tests, given their measured structures and orders, it had the measured easy direction for 16 and the anisotropy constant within a factor of two for 10, but another order can reverse its sign. r²SCAN has no unique form for spins that can tilt. On 60 random magnets with small cells, in the DFT code but with smearing, older PAW data and coarser k-meshes, the spin–orbit part in its multicollinear form, which we trust less, differed from the projected form's by a median of 21%, and had the other sign for 6."}, "notes": ["The anisotropy is for 0 K, and includes the dipolar energy. We haven't tested the orbital moments against measurements.", "An element's sites are numbered as they come in the structure.", "The remaining notes are on the crystal's structure and ground state.", "The magnetic orders were compared without spin–orbit coupling, which is strong on Rh, and can change which is lowest.", "r²SCAN can give a metal moments that are too large, or that the real one lacks, and can choose the wrong order."], "caution": "Some of these results are doubtful; see the notes after them.", "structure": {"origin_choice": 2, "cell": {"a": 5.519, "b": 7.856, "c": 16.618}, "sites": [["Rh", "8a", 0.125, 0.125, 0.125], ["Pd", "8b", 0.125, 0.125, 0.625], ["Pt", "16g", 0.125, 0.125, 0.2911], ["Pt", "16g", 0.125, 0.125, 0.4569]], "relaxed_in": "r²SCAN", "starting_structure": "a calculated one from the Alexandria database"}, "values": {"anisotropy_constant_MJ_per_m3": 0.39, "anisotropy_energy_meV_per_magnetic_atom": 0.22, "easy_axis": "c", "hard_axis": "b", "direction_is_clear_of_the_k_point_error": false, "spin_magnetisation_T": 0.35, "orbital_moments_μB": {"spins along c": {"Rh": 0.033, "Pd": 0.005, "Pt1": 0.064, "Pt2": 0.101}, "spins along a": {"Rh": 0.008, "Pd": -0.029, "Pt1": 0.078, "Pt2": 0.111}}}, "ground_state": {"method": "r²SCAN", "program": "dft", "energy_above_hull_meV_per_atom": 14, "magnetic_order": "ferromagnetic"}, "notes_on_the_results": {"notes": ["Spin–orbit coupling is added to the collinear state by second variation. In r²SCAN the spin moments within atomic spheres are Rh 0.99, Pd 0.34, Pt1 0.32, Pt2 0.40 μB. The magnetic atoms are taken to be those of Rh.", "The easiest direction comes out as c. Spins along a cost 0.222 meV per magnetic atom more, and along b, the hardest, 0.999. The barrier between the first two is K = 0.395 MJ/m³, to within about 0.238 from the k-points and how they are summed. K is too near its error, so which direction is easier isn't settled.", "In meV per magnetic atom, the energy along a less that along c is made of +0.277 from spin–orbit coupling in second variation with smearing, −0.055 from removing the smearing and +0.000 from the dipolar fields between the atoms (without a sample's shape). Half the change in each element's spin–orbit energy is Rh −0.944, Pd +0.305, Pt +0.734. That splits what two elements cause together equally between them, and would add up to the first part if second order were exact.", "Orbital moments are means over a site's atoms, projected on orthogonalised (Löwdin) atomic orbitals, in second variation, and positive where parallel to the atom's spin.", "The anisotropy field 2|K|/M would be 2.85 T and the hardness 2.02, but no field, magnetic hardness or energy product is given as a value, since K's sign isn't settled.", "The elements' parts nearly cancel, so second variation may be far off a self-consistent result.", "The dipolar part is summed over the spin density of the run without spin–orbit coupling. It leaves out each atom's field on itself, taking an atom to be all the points that lie nearest to it.", "In its projected form, r²SCAN sees the spin density only along the direction that is being tested, so a tilt of the spins away from that direction has no exchange field. Symmetry lets the spins cant when they lie along some of these directions. The projected form leaves out the energy of that canting, which can exceed the whole anisotropy, and reverse its sign.", "The finest k-mesh has 6,912 points. The directions' energies are summed on it by tetrahedra, which have no smearing but converge more slowly with the k-mesh. The density, the spin and orbital moments and the elements' shares have a Gaussian smearing of 0.1 eV. The PAW data and the cutoff, of 627 eV, are the defaults of the DFT code."]}, "run_times": {"this_property": ["r²SCAN single point (12 atoms, 256 k-points, spin-polarised): 29 s on 8 vCPUs (Intel Xeon).", "NumPy and SciPy, dipolar sum over the spin density: 6 s on 8 vCPUs (Intel Xeon).", "r²SCAN single point with force-theorem magnetic anisotropy, continued from the converged state, 3 runs (12 atoms, 256 k-points, spin-polarised): from 2.1 min to 15 min (6,912-point k-mesh for the non-self-consistent bands) on 8 vCPUs (Intel Xeon), summing to 25 min.", "Together these used 3.4 vCPU-hours."]}}